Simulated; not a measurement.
{"formula": "Cu2MgV2O8", "space_group": "C2/m", "property": "refractive index and optical absorption", "method": {"name": "r²SCAN by independent particles, moved to HSE06's gap, without excitons, local fields, phonons or spin–orbit coupling", "program": "dft", "known_error": "We have no test on magnets, and in our tests on 54 other crystals with direct gaps over 1.2 eV, it missed the refractive index measured below the gap by 3% on average."}, "notes": ["The onsets share the error of HSE06's gap. In our tests on nine magnetic oxides of copper, HSE06's gap was always wider than the measured one, by 1.4 eV on average.", "The remaining notes are on the crystal's structure and ground state.", "r²SCAN can choose the wrong magnetic order, or give one to a crystal that really has none."], "caution": "Some of these results are doubtful; see the notes after them.", "structure": {"cell": {"a": 10.269, "b": 5.799, "c": 5.575, "beta": 118.81}, "sites": [["Cu", "4e", 0.25, 0.25, 0], ["Mg", "2c", 0, 0, 0.5], ["V", "4i", 0.3644, 0, 0.6112], ["O", "4i", 0.2348, 0, 0.7542], ["O", "4i", 0.2681, 0, 0.2522], ["O", "8j", 0.0289, 0.2669, 0.2834]], "relaxed_in": "r²SCAN", "starting_structure": "a calculated one from the Materials Project"}, "values": {"refractive_index_at_long_wavelengths": 2.06, "electronic_permittivity": 4.25, "refractive_index_at_589_nm": 2.12, "refractive_index_at_589_nm_by_polarisation": {"at 6° from a": 1.98, "nearly perpendicular to the ab plane": 2.15, "along b": 2.21}, "birefringence_at_long_wavelengths": 0.212, "birefringence_at_589_nm": 0.235, "abbe_number": 26, "onset_of_direct_absorption_at_1_per_μm_eV": 3.97, "onset_above_band_gap_eV": 0.31, "onset_of_direct_absorption_at_10_per_μm_eV": 4.13, "direct_absorption_at_589_nm_per_μm": 0, "efficiency_of_an_ideal_solar_cell_0.5_μm_thick_by_direct_absorption_percent": 0.1}, "ground_state": {"method": "r²SCAN", "program": "dft", "energy_above_hull_meV_per_atom": 27, "magnetic_order": "antiferromagnetic"}, "notes_on_the_results": {"notes": ["Every transition is moved up by 2.39 eV, which makes the least direct gap 3.77 eV, as in HSE06. The band gap in HSE06 is 3.66 eV, and without phonons nothing is absorbed between the two.", "The transition across r²SCAN's least direct gap is forbidden or nearly so: its Kane energy 2|p|²/m is under 0.01 eV. No transition at that point up to 3.0 eV higher has a mean Kane energy of 1 eV.", "Some polarisation reaches 1 per μm at 3.93 eV, and at 4.04 eV all of them do, a spread of 0.11 eV. The first polarisation lies at 36° from c and the last at 6° from a, 78° apart.", "Up to 11 eV, the mean ε₂, smoothed by 0.1 eV, has peaks of 1.8 at 4.2 eV, 3.9 at 5.8 eV, 6.6 at 7.2 eV and 4.8 at 10.6 eV.", "The shift exceeds the gap that it corrects, so the strength of the absorption near the edge is uncertain. Where that absorption is strong, the index is uncertain too, even at long wavelengths. In a magnet one shift for all transitions is crude, and those within an ion's own shell, which colour many such crystals, are missing. Its magnetic order, with its orbitals, has less symmetry than the given structure, and so adds to any difference between polarisations. Domains, or warmth, would average that part out.", "The remaining notes are on the crystal's structure and ground state.", "The crystal's relaxation moved far from the starting structure.", "Another structure of this formula, a measured one (COD 2002785) in space group P2_1/c, lies 25 meV per atom below the crystal.", "Without a U, the gap in r²SCAN of a compound with moments on an open d shell can be several times too narrow."]}, "run_times": {"this_property": ["HSE06 single point with band energies (26 atoms, 24 k-points, bands at 4 k-points, spin-polarised): 1.9 min on 16 vCPUs (AMD EPYC).", "r²SCAN single point with independent-particle optics (26 atoms, 128 k-points, 64-point k-mesh for the optics, 210 bands, k·p interpolation between the k-points, spin-polarised): 3.2 min on 16 vCPUs (AMD EPYC).", "r²SCAN single point with independent-particle optics (26 atoms, 128 k-points, 1 k-point for the optics, 53 empty bands, spin-polarised): 2.2 min on 16 vCPUs (AMD EPYC).", "Together these used 2.0 vCPU-hours."]}}